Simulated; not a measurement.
{"formula": "CaPtAl5", "space_group": "P4/mmm", "property": "plasma frequency and Fermi velocity", "method": {"name": "r²SCAN", "program": "The DFT code and BoltzTraP2 26.3.1", "known_error": "In our tests on 28 metals, its plasma frequencies missed the measured ones by 13% in the median and were mostly too high, most of all in the magnets Fe and FeSn, at 1.7 and 2.6 times the measured."}, "notes": ["BoltzTraP2 interpolated the bands from 165 irreducible k-points. The sums over the Fermi surface are at 300 K, without spin–orbit coupling. The plasma frequency is Drude's, unscreened. All electrons are taken to have one mean free path λ, which isn't calculated. Correlations that make electrons heavier are left out."], "values": {"plasma_frequency_eV": 5.02, "rms_fermi_velocity_1e5_m_per_s": 8.52, "resistivity_times_mean_free_path_1e-16_ohm_m2": 17.3, "lowest_plasma_frequency_eV": 3.81, "highest_plasma_frequency_eV": 5.53, "resistivity_times_mean_free_path_along_best_axis_1e-16_ohm_m2": 14.6, "resistivity_times_mean_free_path_along_worst_axis_1e-16_ohm_m2": 27.7}, "structure": {"cell": {"a": 4.321, "c": 6.868}, "sites": [["Ca", "1a", 0, 0, 0], ["Pt", "1b", 0, 0, 0.5], ["Al", "1c", 0.5, 0.5, 0], ["Al", "4i", 0, 0.5, 0.2995]], "relaxed_in": "r²SCAN", "starting_structure": "a calculated one from the Alexandria database"}, "ground_state": {"method": "r²SCAN", "program": "dft", "energy_above_hull_meV_per_atom": 95, "magnetic_order": "none"}, "notes_on_the_results": {"notes": ["The plasma frequency is 5.53 eV in the ab plane and 3.81 along c, with a root mean square of 5.02. On their own k-mesh, these sums have 0.24 states per eV and atom at the Fermi level.", "The resistivity times λ is 14.6 × 10⁻¹⁶ Ω m² in the ab plane and 27.7 along c, with a harmonic mean of 17.3."]}, "run_times": {"this_property": ["r²SCAN single point with band energies, 2 runs (7 atoms, 384 k-points): 14 s (bands at 72 k-points) and 15 s (bands at 165 k-points) on 4 vCPUs (Intel Xeon).", "r²SCAN single point with band energies (7 atoms, 384 k-points, bands at 320 k-points): 5 s on 16 vCPUs (AMD EPYC).", "BoltzTraP2, band interpolation and Boltzmann transport, 2 runs (7 atoms, 5 bands): 10 s (165 irreducible k-points) and 11 s (72 irreducible k-points) on 4 vCPUs (AMD EPYC).", "Together these used 4.7 vCPU-minutes."]}}